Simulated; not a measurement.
{"formula": "InSn4Te5", "space_group": "Immm", "property": "electric field gradients and quadrupole couplings", "method": {"name": "r²SCAN+rVV10", "program": "dft", "known_error": "In our tests on 74 crystals, 83 quadrupole couplings of various elements lay typically 10% from the measured ones, and within 25% four times in five, though small ones can be far off."}, "notes": ["The gradients are for atoms at rest. Vzz is the tensor's principal value of largest size. A coupling is the size of eQVzz/h, for the isotope's tabulated quadrupole moment Q (Stone, IAEA, INDC(NDS)-0833, 2021). A site's number counts its element's sites in the structure's order.", "Spin–orbit coupling is left out, which can move the gradients at and beside In, Sn and Te. In our tests it moved some heavy elements' by next to nothing, and Bi's in Bi₂Se₃ by over half."], "caution": "Some of these results are doubtful; see the notes after them.", "values": {"sites": {"In": {"Vzz_1e21_V_per_m2": -1.18, "asymmetry": 0.06, "Vzz_axis": "along b (towards a neighbouring Te)", "isotope": "115In", "quadrupole_coupling_size_MHz": 21.9, "highest_NQR_line_MHz": 3.65}, "Sn1": {"Vzz_1e21_V_per_m2": -0.26, "asymmetry": 0.43}, "Sn2": {"Vzz_1e21_V_per_m2": null}, "Te1": {"Vzz_1e21_V_per_m2": 1.94, "asymmetry": 0.7}, "Te2": {"Vzz_1e21_V_per_m2": 2.39, "asymmetry": 0.82}, "Te3": {"Vzz_1e21_V_per_m2": -1.05, "asymmetry": 0.86}}}, "structure": {"cell": {"a": 4.443, "b": 6.28, "c": 22.412}, "sites": [["In", "2a", 0, 0, 0], ["Sn", "4i", 0, 0, 0.1986], ["Sn", "4i", 0, 0, 0.3996], ["Te", "2d", 0.5, 0, 0.5], ["Te", "4j", 0.5, 0, 0.0993], ["Te", "4j", 0.5, 0, 0.2996]], "relaxed_in": "r²SCAN+rVV10", "starting_structure": "a calculated one from the Alexandria database"}, "ground_state": {"method": "r²SCAN+rVV10", "program": "dft", "energy_above_hull_meV_per_atom": 17, "magnetic_order": "none"}, "notes_on_the_results": {"notes": ["In 10²¹ V/m², Vzz comes out as −0.28 (asymmetry 0.52) at Sn2. That isn't given as a value, since it changes much with the k-points.", "By Löwdin's projections, In's p orbital along the axis of Vzz holds 0.53 electrons, and the two across it 0.51 each on average. These counts move charge from anions to cations, so they compare only between sites with like neighbours, and to about 0.03 electron. In our tests an imbalance of under 0.2 electron followed the gradient poorly.", "At Sn1, Te1, Te2 and Te3, a coarser mesh of k-points may change the gradient by up to a quarter, or by 0.04 × 10²¹ V/m² where it is small.", "Where the asymmetry is near 1, Vzz's sign and axis say little."]}, "run_times": {"this_property": ["r²SCAN+rVV10 single point with electric field gradients, 2 runs (10 atoms): 16 s (560 k-points) and 29 s (1,280 k-points) on 16 vCPUs (AMD EPYC).", "r²SCAN+rVV10 single point (10 atoms, 336 k-points): 20 s on 16 vCPUs (AMD EPYC).", "Together these used 17 vCPU-minutes."]}}